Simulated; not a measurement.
{"formula": "LaY5S6", "space_group": "C2/m", "property": "surface energy and work function", "of": {"face": "(1 0 -1)", "termination": "LaY5S6, with LaY5S6 at 2.79 Å beneath it as cut"}, "method": {"name": "r²SCAN on a slab", "program": "dft", "known_error": "In our r²SCAN tests, work functions were 0.2 eV too low on average and up to 0.7 (37 faces of 16 crystals), and five elements' mean surface energies within 21% of measurement; compounds' are untested."}, "notes": ["The surface stress is rough: in our test on one face of a metal, it went from 0.8 to 1.9 N/m with the mesh and the thickness.", "The cut breaks 10.7 Y–S (2.71 to 2.80 Å) and 2.1 La–S (2.87 Å) bonds per nm², for the two new faces together.", "The slab is bare and stoichiometric. A learned potential (PET-OMat) chose its cut and starting positions, from which r²SCAN relaxed it. A reconstruction may have been missed, and no other thickness was tried."], "structure": {"cell": {"a": 6.844, "b": 11.863, "c": 6.841, "beta": 109.5}, "sites": [["La", "2a", 0, 0, 0], ["Y", "2d", 0, 0.5, 0.5], ["Y", "4g", 0, 0.3338, 0], ["Y", "4h", 0, 0.1623, 0.5], ["S", "4i", 0.2599, 0, 0.7456], ["S", "8j", 0.2418, 0.3273, 0.7423]], "relaxed_in": "r²SCAN", "starting_structure": "a calculated one from the Alexandria database", "slab": {"atoms": 48, "thickness_A": 11.2, "surface_cell": {"a": 7.9, "b": 11.86, "gamma": 90.0}}}, "values": {"surface_energy_J_per_m2": 0.68, "work_function_eV": 2.21, "tensile_surface_stress_averaged_over_directions_N_per_m": 1.9, "outer_atoms_move_out_from_slab_middle_A": {"S": {"least": 0.12, "greatest": 0.23}, "Y": -0.2, "La": -0.05}}, "ground_state": {"method": "r²SCAN", "program": "dft", "energy_above_hull_meV_per_atom": 11, "magnetic_order": "none"}, "run_times": {"this_property": ["The learned potential PET-OMat, first guess at the structure, which DFT may not use (12 atoms): 9 s on 4 vCPUs (AMD EPYC).", "The learned potential PET-OMat, screening and relaxations of candidate slabs, 3 runs (at most 112 atoms): from 40 s (1 face) to 3.6 min (17 faces) on 16 vCPUs (AMD EPYC), summing to 5.1 min.", "r²SCAN relaxation in a fixed cell, 4 runs (cell with vacuum, 6 steps): from 67 s (24 atoms, 36 k-points) to 3.5 min (48 atoms, 24 k-points) on 16 vCPUs (Intel Xeon), summing to 8.1 min.", "r²SCAN single point, 8 runs: from 28 s (12 atoms, 704 k-points) to 2.5 min (48 atoms, 40 k-points, cell with vacuum) on 16 vCPUs (Intel Xeon), summing to 11 min.", "Together these used 6.4 vCPU-hours.", "These runs were for 4 cuts of its faces together."]}}